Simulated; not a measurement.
{"formula": "Sc3Ge7", "space_group": "Cmmm", "property": "electron–phonon coupling and superconductivity", "method": {"name": "Harmonic phonons and their coupling to the electrons by linear response in r²SCAN, without spin–orbit coupling, and then the isotropic Eliashberg equations, with an assumed μ* of 0.13, the conventional value (arXiv:cond-mat/9604124), which we take at the phonons' root mean square energy", "program": "dft", "known_error": "In our tests on 39 superconductors it gave 0.3 to 5.5 times the measured transition temperature, and typically 1.3 times, on 20 its λ was typically 1.5 times the value inferred from experiment, and a few metals that hardly superconduct, or don't, got transitions of up to 12 K."}, "notes": ["The mesh of phonons stands for a supercell 11 Å wide. The electrons' smearing of 0.4 eV, with which the phonons were calculated, can hide a weak charge-density wave. For the sums over the Fermi surface, the phonons and their coupling were interpolated onto a much denser mesh.", "Our own script gets the gap at 0 K, which is Δ and not 2Δ, from the isotropic transition by Mitrović's fit, the coherence length from that gap, and the penetration depth from λ and the plasma energy, as means over directions for a crystal without defects."], "caution": "Some of these results are doubtful; see the notes after them.", "structure": {"cell": {"a": 3.843, "b": 24.123, "c": 3.91}, "sites": [["Sc", "2a", 0, 0, 0], ["Sc", "4j", 0, 0.3144, 0.5], ["Ge", "2c", 0.5, 0, 0.5], ["Ge", "4i", 0, 0.2156, 0], ["Ge", "4i", 0, 0.4045, 0], ["Ge", "4j", 0, 0.0944, 0.5]], "relaxed_in": "r²SCAN", "starting_structure": "a calculated one from the Open Quantum Materials Database"}, "values": {"electron_phonon_coupling_lambda": 0.52, "lambda_by_the_element_that_moves": {"Sc": 0.12, "Ge": 0.4}, "three_lowest_branches_share_of_lambda_percent": 16, "most_strongly_coupled_share_of_the_zone_that_gives_half_of_lambda_percent": 36, "superconducting_temperature_K": 1.4, "superconducting_temperature_at_other_mu_star_K": {"0.10": 2.3, "0.16": 0.75}, "superconducting_temperature_anisotropic_K": 1.5, "superconducting_temperature_by_mcmillans_formula_K": 1.6, "superconducting_temperature_by_allen_and_dynes_formula_K": 1.6, "superconducting_gap_meV": 0.21, "gap_spread_percent": 61, "london_penetration_depth_nm": 52, "coherence_length_nm": 450, "sommerfeld_coefficient_with_phonon_enhancement_mJ_per_K2_per_mol_of_formula_units": 11, "states_of_both_spins_at_fermi_level_per_eV_per_atom": 0.31, "plasma_energy_eV": 4.7, "root_mean_square_fermi_speed_1e6_m_per_s": 0.7, "coupling_weighted_logarithmic_mean_phonon_energy_meV": 15, "coupling_weighted_root_mean_square_phonon_energy_meV": 18, "lambda_times_mean_square_phonon_energy_meV2": 170, "phonon_energy_below_which_half_of_lambda_lies_meV": 16, "highest_phonon_energy_meV": 35}, "ground_state": {"method": "r²SCAN", "program": "dft", "energy_above_hull_meV_per_atom": 83, "magnetic_order": "none"}, "notes_on_the_results": {"notes": ["The anisotropic transition temperature is from equations that let the gap vary over the Fermi surface, and follow the density of states away from the Fermi level. At a quarter of that temperature, the middle 90% of the states at the Fermi level have gaps of 0.16 to 0.29 meV, a spread of 61% of their mean.", "With an eighth of the points on the mesh for the Fermi surface, λ comes out 1% lower, and the transition within 0.1 K. The full mesh's density of states is within 3% of the converged one. The phonons' own mesh wasn't refined. The phonons were calculated directly at none of the wavevectors that would double the primitive cell, so an instability there could be missed."]}, "run_times": {"this_property": ["r²SCAN single point (10 atoms, 60 k-points): 9 s on 4 vCPUs (Intel Xeon).", "r²SCAN single point (10 atoms, 640 k-points): 15 s on 16 vCPUs (Intel Xeon).", "r²SCAN relaxation (10 atoms, 200 k-points, 4 steps): 9 s on 16 vCPUs (Intel Xeon).", "r²SCAN DFPT electron–phonon coupling with its ground state, Boltzmann resistivity and Eliashberg equations (10 atoms, 243 k-points, 9-point q-mesh, 4,608-point fine k- and q-mesh): 37 min on 60 vCPUs (Intel Xeon).", "Together these used 37 vCPU-hours."]}}